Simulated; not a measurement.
{"formula": "Hf6Zn6O", "space_group": "Fd-3m", "property": "core-level shift in X-ray photoemission", "of": {"line": "Zn 2p", "reference": "zinc, in space group 194"}, "method": {"name": "r²SCAN without spin–orbit coupling, with a core electron lifted to the Fermi level on one atom in a supercell of 26 atoms, and the valence electrons relaxed (ΔSCF). Our own script subtracts the reference crystal's result", "program": "VASP 6.6.1", "known_error": "In our tests on 43 lines of metals it missed the measured shifts by 0.3 eV on average, and Pd's and Pt's in intermetallics were about 0.6 too high."}, "notes": ["The sites of Zn are numbered as the structure lists them, and a value without a site is the mean over its atoms.", "A positive shift is a higher binding energy than the reference's. The initial-state part is from the level's depth in the ground state, and the screening part is positive where the hole is screened less well than in the reference. Satellites, vibrations and surfaces are left out.", "The level's depth is from the crystal's own cell, and the screening part from two runs of the supercell with the same settings, with the hole and without. There the hole's atom is a species of its own, and the others may have softer PAW files.", "The reference was calculated at its measured structure."], "structure": {"origin_choice": 2, "cell": {"a": 11.871}, "sites": [["Hf", "48f", 0.4311, 0.125, 0.125], ["Zn", "16c", 0, 0, 0], ["Zn", "32e", 0.2071, 0.2071, 0.2071], ["O", "8b", 0.375, 0.375, 0.375]], "relaxed_in": "r²SCAN", "starting_structure": "a guess, made by putting other elements into another crystal's structure, and relaxing or resizing it with learned potentials"}, "values": {"binding_energy_from_the_fermi_level_eV": 1021.2, "binding_energy_shift_eV": -0.6, "initial_state_part_eV": -0.29, "screening_part_eV": -0.31, "binding_energy_from_the_fermi_level_by_site_eV": {"Zn1": 1021.19, "Zn2": 1021.21}, "binding_energy_shift_by_site_eV": {"Zn1": -0.61, "Zn2": -0.59}, "initial_state_part_by_site_eV": {"Zn1": -0.32, "Zn2": -0.28}, "screening_part_by_site_eV": {"Zn1": -0.29, "Zn2": -0.31}, "counted_from": "the Fermi level", "reference_counted_from": "the Fermi level"}, "ground_state": {"method": "r²SCAN", "program": "our DFT code", "energy_above_hull_meV_per_atom": 0, "magnetic_order": "none"}, "run_times": {"this_property": ["VASP, r²SCAN ground state with its core levels, 2 runs: 24 s (2 atoms, 8,750 k-points) and 4.8 min (26 atoms, 6×6×6 k-mesh) on 16 vCPUs.", "VASP, r²SCAN ΔSCF core-level binding energy from a ground state and a core-hole run, 3 runs (4×4×4 k-mesh): from 4.3 min (36 atoms) to 5.0 min (26 atoms) on 16 vCPUs (AMD EPYC), summing to 14 min.", "Together these used 5.0 vCPU-hours.", "Its runs, timed or not, include those on its reference."]}}